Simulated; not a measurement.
{"formula": "LiFeP2O7", "space_group": "C2", "property": "magnetic ground state among collinear orders", "method": {"name": "r²SCAN+U (U = 2.5 eV on Fe)", "program": "dft", "known_error": "On oxides and halides with a U in our tests, it told rightly whether a magnet has a net moment or is an antiferromagnet in 158 of 184, missed measured ordered moments by 0.3 μB on average, and gave an order to 10 of 11 that really have none. Its competing phases and elements may have used any of our builds. Put on one zero, their energies agreed within 0.13 meV per atom in nine of ten, but about one magnetic run in fifty ended in another state."}, "notes": ["The moments are spins alone, and a site's is that within a sphere whose radius is about 0.4 of its atom's shortest bond.", "A label such as O2 counts that element's sites, in the structure's order.", "In our tests on oxides, the gap in r²SCAN with a U missed measured ones by 0.5 eV on average, and was about as often too wide as too narrow."], "caution": "Some of these results are doubtful; see the notes after them.", "values": {"magnetic_order": "antiferromagnetic", "kind_of_order_is_decided_in_this_method": true, "net_moment_μB_per_formula_unit": 0.0, "site_moments_μB": {"Fe": [4.05, -4.05], "O2": [0.06, -0.06], "O3": [0.07, -0.07], "O4": [0.07, -0.07]}, "list_of_orders": [{"order": "the ground state's order (spins opposed in all of the Fe–Fe pairs at 4.51 Å and none at 5.21 Å)", "energy_meV_per_magnetic_atom": -15.0}, {"order": "spins opposed in none of the Fe–Fe pairs at 4.51 Å and all at 5.21 Å", "energy_meV_per_magnetic_atom": -14.2}, {"order": "spins opposed in all of the Fe–Fe pairs at 4.51 Å and half at 5.21 Å", "energy_meV_per_magnetic_atom": -8.2}, {"order": "spins opposed in none of the Fe–Fe pairs at 4.51 Å and half at 5.21 Å", "energy_meV_per_magnetic_atom": -7.7}, {"order": "parallel spins", "energy_meV_per_magnetic_atom": 0}]}, "structure": {"cell": {"a": 6.523, "b": 8.125, "c": 4.511, "beta": 103.65}, "sites": [["Li", "2a", 0, 0, 0], ["Fe", "2a", 0, 0.3753, 0], ["P", "4c", 0.2084, 0.7101, 0.4102], ["O", "2b", 0, 0.7753, 0.5], ["O", "4c", 0.1275, 0.1937, 0.2885], ["O", "4c", 0.1701, 0.5449, 0.2536], ["O", "4c", 0.2492, 0.8467, 0.1991]], "relaxed_in": "r²SCAN+U (U = 2.5 eV on Fe)", "starting_structure": "a calculated one from the Materials Project"}, "ground_state": {"method": "r²SCAN+U", "program": "dft", "energy_above_hull_meV_per_atom": 0}, "notes_on_the_results": {"notes": ["By their coarse meshes of k-points, the list's energies can be several meV off.", "Spins are opposed in all of the Fe–Fe pairs at 4.51 Å and in none at 5.21 Å. The spins form alternating (001) layers, 4.4 Å apart.", "This is the lowest state found from seven collinear starts. The list's distances and energies, per Fe, are from rougher runs with fewer k-points, on the structure relaxed from parallel spins. With the full k-points, and relaxed only where that promised a gain, this state lies 15.0 meV per Fe below parallel spins. Relaxing this order promised next to no gain, so its structure is the one to which the parallel start relaxed. The list leaves out further states, from −1.9 up."]}}